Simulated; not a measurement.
{"formula": "Y12ZrIn3", "space_group": "P4/mmm", "property": "magnetic ground state among collinear orders", "method": {"name": "r²SCAN", "program": "dft", "known_error": "On metals with no moment on V to Ni or in an f shell in our tests, it told rightly whether a magnet has a net moment or is an antiferromagnet in 4 of 7, gave moments to 7 of 18 that have no magnetic order, and made weak magnets' moments several times too large. Its competing phases and elements may have used any of our builds. Put on one zero, their energies agreed within 0.13 meV per atom in nine of ten, but about one magnetic run in fifty ended in another state."}, "notes": ["The moments are spins alone, and a site's is that within a sphere whose radius is about 0.4 of its atom's shortest bond.", "A label such as Y2 counts that element's sites, in the structure's order.", "The polarisation is averaged over about 0.1 eV.", "r²SCAN can give a metal moments that are too large, or that the real one lacks, and can choose the wrong order."], "caution": "Some of these results are doubtful; see the notes after them.", "values": {"magnetic_order": "ferrimagnetic", "kind_of_order_is_decided_in_this_method": true, "net_moment_μB_per_formula_unit": 3.19, "magnetisation_T": 0.079, "site_moments_μB": {"Y2": 0.36, "Y3": 0.35, "Y4": 0.07, "Y5": 0.38, "Zr": -0.57, "In1": -0.08, "In2": -0.06}, "spin_polarisation_at_fermi_level_percent": 55, "list_of_orders": [{"order": "the ground state's order (spins opposed in none of the Y2–Y2 pairs at 4.87 Å, none of the Y2–Y3 pairs at 4.87 Å and all of the Y3–Zr pairs at 6.09 Å)", "energy_meV_per_magnetic_atom": 0}, {"order": "spins opposed in none of the Y2–Y2 pairs at 4.87 Å, all of the Y2–Y3 pairs at 4.87 Å and all of the Y3–Zr pairs at 6.09 Å (0.4 μB on only 3/7 of the Y and 0.4 μB on Zr)", "energy_meV_per_magnetic_atom": 5.2}, {"order": "spins opposed in none of the Y2–Y2 pairs at 4.87 Å, half of the Y2–Y3 pairs at 4.87 Å and half of the Y3–Zr pairs at 6.09 Å (0.4 μB on only 5/7 of the Y and 0.4 μB on Zr)", "energy_meV_per_magnetic_atom": 7.5}]}, "structure": {"cell": {"a": 4.872, "c": 19.78}, "sites": [["Y", "1a", 0, 0, 0], ["Y", "1b", 0, 0, 0.5], ["Y", "2g", 0, 0, 0.2537], ["Y", "4i", 0, 0.5, 0.1266], ["Y", "4i", 0, 0.5, 0.3763], ["Zr", "1c", 0.5, 0.5, 0], ["In", "1d", 0.5, 0.5, 0.5], ["In", "2h", 0.5, 0.5, 0.2539]], "relaxed_in": "r²SCAN", "starting_structure": "a calculated one from the Alexandria database"}, "ground_state": {"method": "r²SCAN", "program": "dft", "energy_above_hull_meV_per_atom": 64}, "notes_on_the_results": {"notes": ["By their coarse meshes of k-points, the list's energies can be several meV off.", "Spins are parallel out to 5.98 Å, and opposed in all of the Y3–Zr pairs at 6.09 Å and in none of the Y2–Y2 pairs at 6.89 Å.", "This is the lowest state found from 42 collinear starts. The list's distances and energies, per magnetic atom, are from rougher runs with fewer k-points, on the structure relaxed from parallel spins. Some spins of a parallel start turned over by themselves, so there is no relaxed parallel state to compare with. The list leaves out further states, from +7.5 up. The atoms that count as magnetic here are 7/12 of the Y and all of the Zr."]}}